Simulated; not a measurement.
{"film": "amorphous MgAl₂O₄", "guest": "Al", "charge": "+3", "method": "Plane-wave PAW DFT in our DFT code, at Γ, in fixed periodic cells with one added atom of the guest. Many starts were proposed by a learned potential, and r²SCAN found every structure here, with a cutoff of 330 eV, coarse grids and a held total spin. Energies are single points at those structures, with a free spin and the program's search for lower electronic states, in r²SCAN, r²SCAN+rVV10 and PBEsol at 570 eV, and in HSE06 and DD-PBE0 at 510 eV. (The cutoffs are smooth, and the program's warnings quote their upper ends, 10% higher.) Another method may prefer another site, spin or path than r²SCAN's. DD-PBE0 is PBE0 with 1/ε∞ of exact exchange, here 0.36. A full shell with a wide gap was tested for a magnetic state only in r²SCAN. There is no spin–orbit coupling, and no thermal or zero-point term. A cell's highest filled and lowest empty Kohn–Sham levels are given where they lie at the guest, shifted for its images, which can put them outside the gap.", "cells": "The film is modelled by 6 periodic cells, with no surface, which were chosen from 8 for a low energy and a wide gap. First the learned potential PET-MAD-S 1.6 quenched them from the melt at a median rate of about 60 K/ps, with springs to keep hot anions from pairing. r²SCAN, in an earlier build of our DFT code, then aged each by keeping whichever of over 100 local disturbances lowered it, and r²SCAN+rVV10 relaxed it to zero stress. This record uses 2 of them.", "check_against_measurements": "This film and charge haven't been checked. In the method's main check, which it missed, singly charged ions' barriers in SiO₂ and As₂Se₃ were about a quarter too low. Six looser comparisons were from 56% too low to 31% too high, and four disputed or doubtful measurements were missed by factors of 2 to 9.", "known_errors": "Cells' barriers scatter by a median 21% of their mean. A missed chain leaves a barrier too high, and a missed site too low. Searched twice as hard from another seed, 11 barriers under 2.8 eV moved by a mean of 7% (37% at worst). Higher ones are usually too high: 11 moved by a mean of 12% (39% at worst), mostly downwards. The RPA, at r²SCAN's structures, differed from 113 full shells' barriers by a mean of 4%, and VASP's r²SCAN from 14 barriers by 1%. In cells four times as large, 9 barriers at charge +1 moved by a mean of 1.4%, and 3 other saddles weren't found again. Real films have rarer and deeper traps, and other defects, than a few small cells do.", "film_alone": {"atoms_in_a_cell": {"Al": 30, "Mg": 15, "O": 60}, "density_g_per_cm3": 3.11, "r²SCAN_permittivity_at_Γ_as_a_median_of_three_cells": {"static": 8.49, "optical": 2.79}, "gap_at_Γ_eV": {"r²SCAN": 4.29, "r²SCAN+rVV10": 4.22, "PBEsol": 3.54, "HSE06": 5.33, "DD-PBE0": 7.17}}, "definitions": "A cell's barrier is the highest top on the lowest chain of hops found that takes the guest from its lowest site to a site at least 10 Å away, and counts from the lowest site. The search, in r²SCAN, pulled the guest from the low sites in many directions, ran elastic bands between some of them, converged the saddles that mattered, and relaxed to both sides of each. The other methods were run only at the first site and r²SCAN's one or two highest tops, so they can miss their own highest. It's that atom's own barrier, with no field and no other defect. The charge is the whole cell's, and the barrier has no correction for its images. The film's strain energy is that of its atoms as they stand, with the guest taken away, over the untouched film. Its lasting change compares the last site with the first, each emptied and relaxed. Two of the film's atoms count as bonded up to 0.33 Å over their covalent radii's sum, unless both are Si, Ge, B or P and they share two or more N, O or C neighbours. A bond is listed as broken or made only if their distance also changes by over 0.5 Å, and a metal's contacts with metals, Si or Ge aren't listed.", "this_charge's_mean_energy_over_the_stablest_at_mid-gap_eV": {"r²SCAN": 0.0, "HSE06": 0.0}, "mean_barrier_eV": {"r²SCAN": 3.22, "r²SCAN+rVV10": 3.23, "PBEsol": 3.08, "HSE06": 3.18, "DD-PBE0": 3.21}, "methods_spread_percent_of_r²SCAN's": 5, "methods_agree_on_the_cells'_order": true, "rates": {"about": "log₁₀ of the rate a second of such a move, from each method's mean barrier, with an assumed prefactor of 10¹³ a second, no field, and the film and the charge unchanged. An error of 0.2 eV is 1.5 powers of ten at 400 °C.", "100 °C": {"r²SCAN": -30.5, "r²SCAN+rVV10": -30.6, "PBEsol": -28.6, "HSE06": -29.9, "DD-PBE0": -30.4, "r²SCAN's_slowest_and_fastest_cells": [-36.2, -24.9]}, "400 °C": {"r²SCAN": -11.1, "r²SCAN+rVV10": -11.2, "PBEsol": -10.1, "HSE06": -10.8, "DD-PBE0": -11.0, "r²SCAN's_slowest_and_fastest_cells": [-14.3, -8.0]}}, "by_cell": {"cell 1": {"search": "11 paths that a learned potential proposed, 414 pulls and 17 bands met 269 sites and 80 converged saddles, in 19,379 force calls, of which the last 4,055 gained little or nothing.", "barrier_eV": {"r²SCAN": 2.8, "r²SCAN+rVV10": 2.83, "PBEsol": 2.74, "HSE06": 2.73, "DD-PBE0": 2.7, "RPA on r²SCAN's orbitals, at Γ only, with a screening cutoff of 400 eV": 2.81}, "r²SCAN": {"lowest_site": {"film's_bonds_changed": {"broken": {"Al–O": 2, "Mg–O": 4}, "made": {"Mg–O": 5}}, "neighbours_Å": "O 1.76, O 1.77, O 1.77, O 1.78", "guest's_Bader_charge_e": 2.57, "cell's_moment_μB": 0, "film's_strain_energy_eV": 8.06, "atoms_within_3.6_Å_of_the_guest_xyz": "O -0.39 -1.43 0.95; O 1.37 1.12 -0.01; O -1.52 0.90 -0.04; O 0.73 -0.72 -1.45; Al 1.62 1.00 -1.94; O -0.63 1.29 2.57; Mg -0.28 -0.75 2.86; O 2.21 -1.47 1.37; Al -1.82 1.99 1.34; Al -2.86 0.02 -0.94; Al 0.31 -2.50 -1.66; Al 0.99 -2.67 1.15; Mg 2.76 -1.34 -0.57; Al 2.29 1.76 1.37; Mg -2.09 -2.52 0.63; O -2.40 -1.42 -1.86; O 1.61 -3.00 -0.55"}, "highest_top": {"distance_from_the_lowest_site_Å": 7.2, "film's_bonds_changed_since_then": {"broken": {"Mg–O": 8}, "made": {"Al–O": 1, "Mg–O": 8}}, "neighbours_Å": "O 1.73, O 1.78, O 1.81, O 1.81", "guest's_Bader_charge_e": 2.57, "cell's_moment_μB": 0, "film's_strain_energy_eV": 8.54, "atoms_within_3.6_Å_of_the_guest_xyz": "O -0.81 -0.18 -1.51; O -0.57 0.10 1.68; O 1.04 -1.45 -0.31; O 0.84 1.60 -0.05; Mg -2.52 -0.04 1.00; Mg -0.30 -2.13 -1.66; Mg 1.13 1.50 -2.04; O -1.88 -1.88 1.02; Al 1.95 -1.88 1.12; Al 2.27 1.44 1.22; O 2.64 -0.27 1.55; O -2.54 1.86 0.21; Al -1.04 1.56 2.63; Al -0.87 -1.80 2.55; Al 0.27 3.34 0.33; O 2.53 0.19 -2.33; O 0.96 -2.15 2.56; Al -2.15 -0.06 -2.74"}, "hops": [{"top_eV": 2.76, "neighbours_at_the_top_Å": "O 1.69, O 1.72, O 1.77, O 2.46", "next_site_eV": 0.41, "neighbours_there_Å": "O 1.80, O 1.86, O 1.86, O 1.87, O 1.88", "guest_moves_Å": 5.1, "film's_largest_move_Å": 2.7, "lesser_sites_passed": 17}, {"top_eV": 1.79, "neighbours_at_the_top_Å": "O 1.74, O 1.80, O 1.93, O 1.94, O 2.10, O 2.16", "next_site_eV": 0.09, "neighbours_there_Å": "O 1.75, O 1.79, O 1.86, O 1.92, O 1.96", "guest_moves_Å": 2.0, "film's_largest_move_Å": 2.9, "lesser_sites_passed": 3}, {"top_eV": 2.66, "top_is": "the highest point of a pull or a band, as no saddle converged", "neighbours_at_the_top_Å": "O 1.71, O 1.72, O 1.75, O 1.87", "next_site_eV": 0.97, "neighbours_there_Å": "O 1.79, O 1.79, O 1.81, O 1.81", "guest_moves_Å": 4.2, "film's_largest_move_Å": 1.9, "lesser_sites_passed": 9}, {"top_eV": 2.48, "neighbours_at_the_top_Å": "O 1.73, O 1.74, O 1.77, O 2.43", "next_site_eV": 0.5, "neighbours_there_Å": "O 1.73, O 1.75, O 1.79, O 1.81", "guest_moves_Å": 2.1, "film's_largest_move_Å": 1.9, "lesser_sites_passed": 2}, {"top_eV": 2.8, "neighbours_at_the_top_Å": "O 1.73, O 1.78, O 1.81, O 1.81", "next_site_eV": 0.97, "neighbours_there_Å": "O 1.79, O 1.79, O 1.81, O 1.81", "guest_moves_Å": 8.5, "film's_largest_move_Å": 1.9, "lesser_sites_passed": 21}, {"top_eV": 2.48, "neighbours_at_the_top_Å": "O 1.73, O 1.74, O 1.77, O 2.43", "next_site_eV": 1.96, "neighbours_there_Å": "O 1.75, O 1.77, O 1.85, O 1.88", "guest_moves_Å": 1.5, "film's_largest_move_Å": 0.9}], "film's_bonds_changed_at_the_end": {"broken": {"Al–O": 2, "Mg–O": 6}, "made": {"Al–O": 4, "Mg–O": 5}}, "lasting_change_in_the_film_eV": 2.4}}, "cell 2": {"search": "4 paths that a learned potential proposed, 182 pulls and 6 bands met 162 sites and 29 converged saddles, in 8,466 force calls, of which the last 4,810 gained little or nothing.", "barrier_eV": {"r²SCAN": 3.64, "r²SCAN+rVV10": 3.63, "PBEsol": 3.42, "HSE06": 3.64, "DD-PBE0": 3.72}, "r²SCAN": {"lowest_site": {"film's_bonds_changed": {"broken": {"Mg–O": 4}, "made": {"Mg–O": 4}}, "neighbours_Å": "O 1.76, O 1.77, O 1.80, O 1.80", "guest's_Bader_charge_e": 2.59, "cell's_moment_μB": 0, "film's_strain_energy_eV": 8.47, "atoms_within_3.6_Å_of_the_guest_xyz": "O 1.19 -0.23 -1.28; O 0.74 -0.07 1.60; O -0.33 1.74 -0.30; O -1.58 -0.78 0.39; O -2.08 0.38 -1.99; O -0.03 -2.45 -1.58; Al -1.47 -2.04 1.64; Al 1.71 -2.03 -1.46; Al -1.67 2.06 -1.47; Al 0.42 2.96 0.67; Al -3.06 -0.07 -0.35; Al 2.06 0.99 2.16; O -0.01 -2.96 1.23; Al 2.28 0.73 -2.27; O -2.87 1.71 0.12; O 1.97 2.48 1.33; Al 0.39 -0.68 3.41; O 3.19 -1.58 -0.32"}, "highest_top": {"distance_from_the_lowest_site_Å": 8.1, "film's_bonds_changed_since_then": {"broken": {"Al–O": 1, "Mg–O": 7}, "made": {"Al–O": 3, "Mg–O": 5}}, "neighbours_Å": "O 1.75, O 1.78, O 1.80", "guest's_Bader_charge_e": 2.54, "cell's_moment_μB": 0, "film's_strain_energy_eV": 7.73, "atoms_within_3.6_Å_of_the_guest_xyz": "O -0.99 -0.23 -1.42; O 1.36 -1.12 0.21; O -1.32 -0.02 1.22; O 0.87 1.86 1.52; Mg -2.55 0.71 -0.51; Al -0.53 1.17 2.44; O -1.56 2.38 -0.55; Al 1.41 -2.28 -1.26; Al -1.68 -1.71 2.02; Al -0.16 -0.18 -3.14; O 1.03 -1.37 -2.67; O 0.35 -0.27 3.16; Al 3.13 -0.68 0.54; O -0.04 -3.20 -1.01; O -0.38 -2.88 1.78; O -0.07 1.57 -3.02; Mg 1.35 -1.96 2.48"}, "hops": [{"top_eV": 2.62, "neighbours_at_the_top_Å": "O 1.72, O 1.75, O 1.86, O 2.15, O 2.27", "next_site_eV": 1.38, "neighbours_there_Å": "O 1.73, O 1.89, O 1.89, O 1.97, O 2.10", "guest_moves_Å": 2.3, "film's_largest_move_Å": 4.1, "lesser_sites_passed": 3}, {"top_eV": 3.56, "neighbours_at_the_top_Å": "O 1.77, O 1.82, O 1.86, O 2.15", "next_site_eV": 1.37, "neighbours_there_Å": "O 1.73, O 1.77, O 1.82, O 1.90", "guest_moves_Å": 3.1, "film's_largest_move_Å": 1.9, "lesser_sites_passed": 3}, {"top_eV": 2.77, "neighbours_at_the_top_Å": "O 1.74, O 1.77, O 1.82, O 1.91", "next_site_eV": 1.64, "neighbours_there_Å": "O 1.80, O 1.85, O 1.90, O 1.92, O 1.94", "guest_moves_Å": 1.7, "film's_largest_move_Å": 1.9, "lesser_sites_passed": 2}, {"top_eV": 3.3, "neighbours_at_the_top_Å": "O 1.71, O 1.75, O 1.79, O 2.44", "next_site_eV": 2.12, "neighbours_there_Å": "O 1.78, O 1.82, O 1.86, O 1.88", "guest_moves_Å": 2.3, "film's_largest_move_Å": 1.7, "lesser_sites_passed": 3}, {"top_eV": 3.64, "neighbours_at_the_top_Å": "O 1.75, O 1.78, O 1.80", "next_site_eV": 1.86, "neighbours_there_Å": "O 1.89, O 1.92, O 1.93, O 1.99, O 2.20, O 2.26", "guest_moves_Å": 3.0, "film's_largest_move_Å": 1.3, "lesser_sites_passed": 3}, {"top_eV": 2.84, "top_is": "the highest point of a pull or a band, as no saddle converged", "neighbours_at_the_top_Å": "O 1.72, O 1.73, O 1.76", "next_site_eV": 2.66, "neighbours_there_Å": "O 1.75, O 1.76, O 1.80, O 1.93", "guest_moves_Å": 1.5, "film's_largest_move_Å": 1.0}], "film's_bonds_changed_at_the_end": {"broken": {"Al–O": 5, "Mg–O": 6}, "made": {"Al–O": 1, "Mg–O": 6}}, "lasting_change_in_the_film_eV": -3.71}}}, "doubts": ["Some of these results are doubtful; see the notes after them."], "notes_on_the_results": {"doubts": ["In cell 1 the guest leaves the film damaged, so a lower way probably exists, which may be a collective one.", "In the single step over the highest top in cell 1, one of the film's atoms moves 1.6 Å, and the guest only 0.2 Å. That may be what frees the guest, or a lower chain may avoid it."]}, "run_times": ["further relaxations at one charge, in r²SCAN at the searches' cutoff, in our DFT code, 2 runs (106 atoms): 771 to 796 s each on 8 vCPUs (AMD EPYC).", "a stretch of the search for hops, in r²SCAN at the searches' cutoff, in our DFT code, 7 runs (106 atoms): 1,741 to 7,494 s each on 8 vCPUs (AMD EPYC).", "searches for saddles and their ends with a learned potential, and not DFT, 4 runs (106 atoms): 707 to 775 s each on one shared H100.", "saddles from proposed paths, in r²SCAN at the searches' cutoff, in our DFT code, 2 runs (106 atoms): 1,714 to 4,478 s each on 8 vCPUs (AMD EPYC).", "bands that could complete a lower chain, in r²SCAN at the searches' cutoff, in our DFT code (106 atoms): 33 s on one H100.", "a stretch of the search for hops, in r²SCAN at the searches' cutoff, in our DFT code (106 atoms): 376 s on one H100.", "single points in r²SCAN, with the search for lower states, in our DFT code, 8 runs (105 to 106 atoms): 116 to 430 s each on 8 vCPUs (AMD EPYC, AMD EPYC 9755, Intel Xeon 6975P-C, Intel Xeon Platinum 8259CL).", "single points in r²SCAN, then r²SCAN+rVV10, then PBEsol, with the search for lower states, in our DFT code, 6 runs (106 atoms): 52 to 87 s each on 8 vCPUs (AMD EPYC, AMD EPYC 9755).", "single points in HSE06, then DD-PBE0, with the search for lower states, in our DFT code, 4 runs (106 atoms): 12 to 21 s each on one H200.", "single points in HSE06, then DD-PBE0, with the search for lower states, in our DFT code, 2 runs (106 atoms): 14 to 15 s each on one H100.", "relaxations of the film with the guest taken out, in r²SCAN at the searches' cutoff, in our DFT code, 2 runs (105 atoms): 217 to 239 s each on 4 vCPUs (AMD EPYC).", "single point with r²SCAN, then the RPA, in our DFT code (106 atoms): 24 s on one H200.", "single point with r²SCAN, then the RPA, in our DFT code, 2 runs (106 atoms): 26 to 33 s each on one H100."]}